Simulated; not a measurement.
{"formula": "RbPH2Cl8", "space_group": "P-1", "property": "relaxed structure and formation energy", "method": {"name": "r²SCAN+rVV10", "program": "dft"}, "notes": ["A learned potential took the relaxation's first steps, and DFT finished it. No distortion of lower symmetry was looked for, except any that an order of spins or orbitals brings, so the crystal may be unstable against one.", "The hull is built from a list of measured and predicted phases of these elements, in the same method. Most of those were relaxed by a learned potential and then loosely by DFT, which in a few left the potential's cell as it was.", "A label such as Cl1 counts that element's sites, in the structure's order.", "The formation energy is relative to bcc Rb, black P (measured enthalpies usually start from red P or else from white P, which lies higher), H₂ molecules and Cl₂ molecules.", "Our list of phases has no other structure of this formula, so none was compared.", "The gap of a halide in r²SCAN+rVV10 is typically 25 to 35% too narrow, by our tests."], "structure": {"cell": {"a": 6.086, "b": 6.193, "c": 7.589, "alpha": 74.53, "beta": 83.72, "gamma": 83.23}, "sites": [["Rb", "1a", 0, 0, 0], ["P", "1g", 0, 0.5, 0.5], ["H", "2i", 0.3913, 0.2112, 0.2759], ["Cl", "2i", 0.0959, 0.5413, 0.7544], ["Cl", "2i", 0.1999, 0.1765, 0.5463], ["Cl", "2i", 0.2811, 0.6663, 0.3562], ["Cl", "2i", 0.4594, 0.2092, 0.1075]], "relaxed_in": "r²SCAN+rVV10", "before_relaxation": {"source": "a calculated one from the Alexandria database", "space_group": "P-1", "cell": {"a": 6.557, "b": 6.874, "c": 7.859, "alpha": 72.07, "beta": 82.47, "gamma": 83.17}, "sites": [["Rb", "1a", 0, 0, 0], ["P", "1g", 0, 0.5, 0.5], ["H", "2i", 0.3593, 0.2096, 0.2715], ["Cl", "2i", 0.0907, 0.5179, 0.7498], ["Cl", "2i", 0.1879, 0.2052, 0.5361], ["Cl", "2i", 0.2616, 0.6608, 0.3561], ["Cl", "2i", 0.4389, 0.1966, 0.113]]}}, "values": {"formation_energy_eV_per_atom": -0.998, "energy_above_hull_meV_per_atom": 23, "cohesive_energy_eV_per_atom": 2.63, "band_gap_eV": 2.34, "gap_is_direct": false, "least_direct_gap_eV": 2.45, "density_g_per_cm3": 2.45, "volume_Å3_per_atom": 22.73, "magnetic_order": "none", "dimensions_of_bonding": 3, "is_polar": false, "nearest_neighbours_Å": {"H–Cl": 1.3, "P–Cl": 2.14, "Rb–Cl": 3.42}, "neighbours": {"Rb": "12 Cl at 3.42 to 3.75 Å [RbCl₁₂ cuboctahedron]", "P": "6 Cl (2 at 2.14, 2 at 2.16 and 2 at 2.18 Å)", "H": "1 Cl at 1.30 Å, facing 1 Cl at 2.22 Å (Cl–H···Cl 165°)", "Cl1": "1 P at 2.16 Å and 2 Rb at 3.46 and 3.75 Å", "Cl2 and Cl3": "1 P at 2.14 to 2.18 Å and 1 Rb at 3.42 to 3.45 Å", "Cl4": "1 H at 1.30 Å and 2 Rb at 3.48 Å (Rb–Cl–Rb 122°)"}, "lowest_mixture_of_other_formulas": [{"formula": "PCl5", "space_group": "C2/m", "share_of_atoms": 0.5, "formation_energy_eV_per_atom": -0.825, "structure_is_from": "the Materials Project"}, {"formula": "RbH2Cl3", "space_group": "C2/c", "share_of_atoms": 0.5, "formation_energy_eV_per_atom": -1.218, "structure_is_by_analogy": true}], "energy_above_that_mixture_meV_per_atom": 23}, "notes_on_the_results": {"notes": ["The crystal's strongest bonds, judged by their lengths, formed layers before its relaxation, and now form a three-dimensional network. A bond that joins them, Rb–Cl, has shortened from 4.29 to 3.75 Å.", "The PCl₅ in the mixture lies 8 meV per atom below a measured form, which is in space group P4/n (COD 1538496).", "No moments survive from a start with parallel spins.", "The band gap is indirect, from the zone-boundary point k = (0.5, 0, 0.5) to Γ. The least direct gap lies at the zone-boundary point k = (0.5, 0.5, 0). Here k is in the reciprocal axes of the conventional cell."], "on_the_method": {"known_error": "On compounds with a large volume per atom in our tests, it missed measured formation enthalpies by 0.06 eV per atom and volumes by 1.7% on average. Its competing phases and elements may have used any of our builds. Put on one zero, their energies agreed within 0.13 meV per atom in nine of ten, but about one magnetic run in fifty ended in another state."}}, "run_times": {"relaxation_and_ground_state": ["The learned potential PET-MAD, first guess at the structure, which DFT may not use (12 atoms): 20 s on 4 vCPUs (Intel Xeon).", "r²SCAN+rVV10 single point (12 atoms, 36 k-points, spin-polarised): 7 s on 16 vCPUs (Intel Xeon).", "r²SCAN+rVV10 relaxation, 2 runs (12 atoms): 7 s (144 k-points, 2 steps) and 16 s (36 k-points, 9 steps) on 16 vCPUs (Intel Xeon).", "r²SCAN+rVV10 single point with band energies, 3 runs (12 atoms, 36 k-points): from 5 s (bands at 150 k-points) to 6 s (bands at 30 k-points) on 16 vCPUs (Intel Xeon), summing to 17 s.", "Together these used 14 vCPU-minutes."]}}